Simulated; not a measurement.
{"formula": "YCoSn", "space_group": "C2/m", "property": "Bader charges", "method": {"name": "r²SCAN, with Bader's analysis of the density", "program": "our DFT code", "known_error": "In our tests on over 100 crystals, our DFT code's and VASP's mean charges of an element differed by 0.01 e in the median, and by about 0.3 e at most, in perchlorates, where our DFT code's match a calculation with all the electrons."}, "notes": ["A Bader charge is not an oxidation state: in a salt it's usually smaller, and in an alloy it also counts how the atoms share the space.", "Our own script averages the atoms' charges, and gives any maximum of the density on a bond between two like atoms of a non-metal or metalloid to those atoms.", "Electrons between the atoms, as in an electride, count as an atom's unless the density has a maximum there.", "The values leave out spin–orbit coupling.", "The remaining notes are on the crystal's structure and ground state.", "r²SCAN puts the magnetic metals Cr, Fe and Co too low in energy beside many of their compounds, so one that has been made can seem unstable, most of all where that element is among its competing phases."], "caution": "The crystal's structure or ground state is in some doubt; see the notes after the results.", "values": {"mean_charges_e": {"Y": 1.58, "Co": -0.91, "Sn": -0.67}, "mean_basin_volumes_Å3": {"Y": 16.6, "Co": 18.0, "Sn": 27.8}}, "structure": {"cell": {"a": 11.447, "b": 4.343, "c": 5.106, "beta": 100.51}, "sites": [["Y", "4i", 0.1291, 0, 0.3138], ["Co", "4i", 0.2076, 0, 0.855], ["Sn", "4i", 0.4035, 0, 0.2004]], "relaxed_in": "r²SCAN", "starting_structure": "a calculated one from the Alexandria database"}, "ground_state": {"method": "r²SCAN", "program": "our DFT code", "energy_above_hull_meV_per_atom": 191, "magnetic_order": "antiferromagnetic"}, "notes_on_the_results": {"notes": ["The remaining notes are on the crystal's structure and ground state.", "Another structure of this formula, one from the Materials Project in space group Pnma, lies 125 meV per atom below the crystal.", "DFT often gives a metal weak moments that the real one lacks, so this one's may not be real."]}, "run_times": {"this_property": ["Our DFT code, r²SCAN single point with Bader charges (6 atoms, 768 k-points, spin-polarised): 38 s on 16 vCPUs (AMD EPYC)."]}}